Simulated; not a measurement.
{"formula": "YUCl6", "space_group": "R-3", "property": "Bader charges", "method": {"name": "r²SCAN+U (U = 1 eV on uranium), with Bader's analysis of the density", "program": "our DFT code", "known_error": "In our tests on over 100 crystals, our DFT code's and VASP's mean charges of an element differed by 0.01 e in the median, and by about 0.3 e at most, in perchlorates, where our DFT code's match a calculation with all the electrons."}, "notes": ["A Bader charge is not an oxidation state: in a salt it's usually smaller, and in an alloy it also counts how the atoms share the space.", "Our own script averages the atoms' charges, and gives any maximum of the density on a bond between two like atoms of a non-metal or metalloid to those atoms.", "The values leave out spin–orbit coupling.", "The remaining notes are on the crystal's structure and ground state.", "The ground state's moments on uranium are the spins alone, without the orbital moments that spin–orbit coupling brings. The real moments on uranium, and their order, may be quite different, or they may vanish.", "In our tests on UO₂, CeO₂ and CeF₃, the gap in r²SCAN+U was about 1 to 3 eV too narrow (against the measured gaps in Chen and Kaltsoyannis, J. Phys. Chem. C 126, 11426, 2022; Lukens et al., Chemical Science, 2023; and Itoh et al., Journal of Luminescence, 2009).", "With spin–orbit coupling a gap in r²SCAN+U is usually too narrow, so it needn't be nearer the real one than the gap without.", "r²SCAN+U can choose the wrong magnetic order, or give one to a crystal that really has none."], "caution": "The crystal's structure or ground state is in some doubt; see the notes after the results.", "structure": {"cell": {"a": 6.673, "c": 18.77}, "sites": [["Y", "3a", 0, 0, 0], ["U", "3b", 0, 0, 0.5], ["Cl", "18f", 0.0106, 0.3405, 0.7479]], "relaxed_in": "r²SCAN+U (U = 1 eV on uranium)", "starting_structure": "a calculated one from the Alexandria database"}, "values": {"mean_charges_e": {"Y": 2.21, "U": 2.18, "Cl": -0.73}, "mean_basin_volumes_Å3": {"Y": 14.1, "U": 22.0, "Cl": 33.8}}, "ground_state": {"method": "r²SCAN+U", "program": "our DFT code", "energy_above_hull_meV_per_atom": 52, "magnetic_order": "ferromagnetic", "kind_of_order_is_decided_in_this_method": false}, "notes_on_the_results": {"notes": ["The remaining notes are on the crystal's structure and ground state.", "The magnetic order is undecided, since the lowest states are too close to rank with confidence.", "The gap depends on the order: in r²SCAN+U and on the same k-points, another state, with opposed spins and no net moment, has a gap that is 0.10 eV wider."]}, "run_times": {"this_property": ["Our DFT code, r²SCAN+U single point with Bader charges (8 atoms, 200 k-points, spin-polarised): 88 s on 4 vCPUs (Intel Xeon)."]}}